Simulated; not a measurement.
{"formula": "ScCu9Sn2", "space_group": "R-3m", "property": "relaxed structure and formation energy", "method": {"name": "r²SCAN", "program": "dft", "known_error": "On alloys and other crystals with few anions or none in our tests, it missed measured formation enthalpies by 0.05 eV per atom and volumes by 1.5% on average. Its competing phases and elements may have used any of our builds. Put on one zero, their energies agreed within 0.13 meV per atom in nine of ten, but about one magnetic run in fifty ended in another state."}, "notes": ["A learned potential took the relaxation's first steps, and DFT finished it. No distortion of lower symmetry was looked for, except any that an order of spins or orbitals brings, so the crystal may be unstable against one.", "The values with spin–orbit coupling rest on a further run, with no atom moved. All the others leave it out.", "The hull is built from a list of measured and predicted phases of these elements, in the same method. Most of those were relaxed by a learned potential and then loosely by DFT, which in a few left the potential's cell as it was.", "In our tests the cohesive energies of 22 transition metals missed by 0.4 eV per atom on average, and a compound carries its elements' errors in proportion.", "The states at the Fermi level are averaged over about 0.1 eV.", "A label such as Cu1 counts that element's sites, in the structure's order.", "The formation energy is relative to hcp Sc (ferromagnetic in r²SCAN, unlike the real metal; the moments lower that metal by about 40 meV per Sc atom), fcc Cu and grey Sn.", "Our list of phases has no other structure of this formula, so none was compared.", "r²SCAN puts grey tin, the reference for Sn, about 0.1 eV per atom too far below white tin, the metal (against the real difference in Mehl et al., arXiv:2010.07168). So a metal's formation energy can be about 0.1 eV too high for each Sn atom, as our fit to measured intermetallics also finds, with a wide scatter. That changes its energy above the hull only where elemental Sn is a competing phase."], "values": {"formation_energy_eV_per_atom": -0.061, "energy_above_hull_meV_per_atom": 91, "cohesive_energy_eV_per_atom": 3.86, "band_gap_eV": 0.0, "states_at_fermi_level_per_eV_per_atom": 0.5, "unenhanced_sommerfeld_coefficient_mJ_per_K2_per_mol_of_atoms": 1.17, "density_g_per_cm3": 8.31, "volume_Å3_per_atom": 14.23, "magnetic_order": "none", "formation_energy_with_spin_orbit_eV_per_atom": -0.06, "band_gap_with_spin_orbit_eV": 0.0, "states_at_fermi_level_with_spin_orbit_per_eV_per_atom": 0.49, "dimensions_of_bonding": 3, "is_polar": false, "nearest_neighbours_Å": {"Cu–Cu": 2.46, "Cu–Sn": 2.81, "Sc–Cu": 2.86}, "neighbours": {"Sc": "18 Cu (6 at 2.86 and 12 at 3.18 Å) and 2 Sn at 3.32 Å", "Cu1": "6 Cu at 2.48 Å and 6 Sn at 2.95 Å [icosahedron]", "Cu2": "9 Cu (6 at 2.46 and 3 at 2.86 Å) and 3 Sc at 2.86 Å", "Cu3": "7 Cu (4 at 2.46, 1 at 2.48 and 2 at 2.50 Å), 3 Sn (2 at 2.81 and 1 at 3.05 Å) and 2 Sc at 3.18 Å [icosahedron]", "Sn": "12 Cu (6 at 2.81, 3 at 2.95 and 3 at 3.05 Å), 3 Sn at 3.18 Å and 1 Sc at 3.32 Å"}, "lowest_mixture_of_other_formulas": [{"formula": "Cu", "share_of_atoms": 0.667}, {"formula": "ScCuSn", "space_group": "F-43m", "share_of_atoms": 0.25, "formation_energy_eV_per_atom": -0.607, "structure_is_by_analogy": true}, {"formula": "Sn", "share_of_atoms": 0.083}], "energy_above_that_mixture_meV_per_atom": 91}, "structure": {"cell": {"a": 4.96, "c": 24.049}, "sites": [["Sc", "3a", 0, 0, 0], ["Cu", "3b", 0, 0, 0.5], ["Cu", "6c", 0, 0, 0.3337], ["Cu", "18h", 0.1653, 0.8347, 0.2504], ["Sn", "6c", 0, 0, 0.138]], "relaxed_in": "r²SCAN", "before_relaxation": {"source": "a calculated one from the Alexandria database", "space_group": "R-3m", "cell": {"a": 4.998, "c": 24.653}, "sites": [["Sc", "3a", 0, 0, 0], ["Cu", "3b", 0, 0, 0.5], ["Cu", "6c", 0, 0, 0.3335], ["Cu", "18h", 0.1657, 0.8343, 0.2511], ["Sn", "6c", 0, 0, 0.1356]]}}, "notes_on_the_results": {"notes": ["No lower state came from starting with parallel or opposed spins."]}, "run_times": {"relaxation_and_ground_state": ["The learned potential PET-MAD, first guess at the structure, which DFT may not use (12 atoms): 10 s on 4 vCPUs (AMD EPYC).", "r²SCAN single point, 7 runs (12 atoms): from 18 s (196 k-points, light settings) to 34 s (196 k-points, spin-polarised, light settings) on 4 vCPUs (Intel Xeon), summing to 2.8 min.", "r²SCAN single point, 3 runs (24 atoms, spin-polarised, light settings): from 10 s (98 k-points) to 42 s (128 k-points) on 16 vCPUs, summing to 71 s.", "r²SCAN relaxation, 2 runs (12 atoms): 10 s (500 k-points, 6 steps) and 17 s (256 k-points, 5 steps) on 16 vCPUs.", "r²SCAN single point with band energies (12 atoms, 256 k-points, bands at 150 k-points): 8 s on 16 vCPUs (AMD EPYC).", "r²SCAN single point with density of states (12 atoms, 108 k-points, 864-point k-mesh for the density of states): 33 s on 4 vCPUs (Intel Xeon).", "r²SCAN+SOC single point with density of states (12 atoms, 108 k-points, 864-point k-mesh for the density of states): 45 s on 16 vCPUs (Intel Xeon).", "Together these used 54 vCPU-minutes."]}}